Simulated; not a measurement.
{"formula": "ZrTaCo2", "space_group": "Amm2", "property": "Bader charges", "method": {"name": "r²SCAN, with Bader's analysis of the density", "program": "our DFT code", "known_error": "In our tests on over 100 crystals, our DFT code's and VASP's mean charges of an element differed by 0.01 e in the median, and by about 0.3 e at most, in perchlorates, where our DFT code's match a calculation with all the electrons."}, "notes": ["A Bader charge is not an oxidation state: in a salt it's usually smaller, and in an alloy it also counts how the atoms share the space.", "Our own script averages the atoms' charges, and gives any maximum of the density on a bond between two like atoms of a non-metal or metalloid to those atoms.", "Electrons between the atoms, as in an electride, count as an atom's unless the density has a maximum there.", "The values leave out spin–orbit coupling.", "The remaining notes are on the crystal's structure and ground state.", "r²SCAN puts the magnetic metals Cr, Fe and Co too low in energy beside many of their compounds, so one that has been made can seem unstable, most of all where that element is among its competing phases.", "r²SCAN can give a metal moments that are too large, or that the real one lacks, and can choose the wrong order."], "values": {"mean_charges_e": {"Zr": 1.44, "Ta": 0.96, "Co": -1.2}, "mean_basin_volumes_Å3": {"Zr": 13.3, "Ta": 15.5, "Co": 15.8}}, "structure": {"cell": {"a": 4.054, "b": 3.069, "c": 9.709}, "sites": [["Zr", "2a", 0, 0, 0], ["Ta", "2b", 0.5, 0, 0.2797], ["Co", "2a", 0, 0, 0.733], ["Co", "2b", 0.5, 0, 0.557]], "relaxed_in": "r²SCAN", "starting_structure": "a calculated one from the Alexandria database"}, "ground_state": {"method": "r²SCAN", "program": "our DFT code", "energy_above_hull_meV_per_atom": 101, "magnetic_order": "ferrimagnetic"}, "notes_on_the_results": {"notes": ["The remaining notes are on the crystal's structure and ground state.", "Another structure of this formula, one from Alexandria in space group P2_1/m, lies 16 meV per atom below the crystal."]}, "run_times": {"this_property": ["Our DFT code, r²SCAN single point with Bader charges (4 atoms, 3,600 k-points, spin-polarised): 1.7 min on 16 vCPUs (AMD EPYC)."]}}